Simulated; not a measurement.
{"formula": "BaTaSe3", "space_group": "P6_3/mmc", "property": "vacancy", "of": {"defect": "Ta vacancy", "charge": 0}, "method": {"name": "r²SCAN+rVV10 supercell, relaxed in a fixed cell", "program": "dft", "known_error": "In 25 pure metals the vacancy's energy was 0.3 eV from the measured one on average and up to 1.1 eV off; no alloy or metallic compound was checked, and of magnetic compounds only two oxides, whose O vacancies were 0.3 and 0.9 eV too high."}, "notes": ["It is in a supercell of 60 atoms that repeats every 11.7 Å.", "In the compound the chemical potential of Ta is at most its element's, and wherever it is lower, the vacancy costs less by as much.", "The values leave out spin–orbit coupling."], "values": {"formation_energy_with_its_atom_put_in_its_element_eV": 1.25, "the_same_with_no_atom_moved_eV": 2.69, "element_as": "bcc Ta (space group Im-3m)", "change_of_net_moment_muB": 0.0}, "structure": {"cell": {"a": 7.178, "c": 5.85}, "sites": [["Ba", "2c", "1/3", "2/3", 0.25], ["Ta", "2a", 0, 0, 0], ["Se", "6h", 0.8265, 0.653, 0.25]], "relaxed_in": "r²SCAN+rVV10", "starting_structure": "a calculated one from the Materials Project"}, "ground_state": {"method": "r²SCAN+rVV10", "program": "dft", "energy_above_hull_meV_per_atom": 0, "magnetic_order": "none"}, "notes_on_the_results": {"notes": ["Relaxing moves the nearest atoms: 6 Se by 0.01 Å outwards; 2 Ta by 0.30 Å inwards.", "A learned potential (PET-OMat) gave DFT its first guess, and found no other low minimum by pushing the atoms around this vacancy."]}, "run_times": {"this_property": ["The learned potential PET-OMat, relaxations of a supercell with a vacancy (59 atoms, 1 defect position): 29 s on 16 vCPUs (AMD EPYC).", "r²SCAN+rVV10 relaxation in a fixed cell, 2 runs (3×3×3 k-mesh): 36 s (60 atoms, 5 steps) and 1.9 min (59 atoms, 7 steps) on 16 vCPUs (Intel Xeon).", "r²SCAN+rVV10 single point, 5 runs: from 15 s (10 atoms, 750 k-points) to 80 s (59 atoms, 5×5×5 k-mesh) on 16 vCPUs (Intel Xeon), summing to 4.1 min.", "r²SCAN+rVV10 single point (10 atoms, 162 k-points): 15 s on 4 vCPUs (Intel Xeon).", "Together these used 1.9 vCPU-hours.", "Its runs, timed or not, include those on the perfect crystal, but not any shared ones behind its element's energy."]}}